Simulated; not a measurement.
{"formula": "C", "crystal": "diamond", "space_group": "Fd-3m", "property": "how much a point defect lowers the lattice thermal conductivity", "of": {"defect": "Nb on C's site", "site": "8a (0.125, 0.125, 0.125)", "charge": -1, "unpaired_electrons": 2, "guest's_distance_from_that_site_in_r²SCAN_Å": 0.0, "masses_amu": {"Nb": 92.9, "C": 12.0}, "1e20_per_cm3_as_percent_of_the_atoms": 0.056}, "series": ["Defects on C's site in diamond, at a charge of −1, as scatterers of heat", "Nb on C's site in diamond, at each charge, as a scatterer of heat", "Nb on C's site in different crystals, at a charge of −1, as a scatterer of heat"], "method": {"programs": "VASP 6.6.1 for the forces, phono3py 4.13 for three-phonon scattering and the Boltzmann equation, FourPhonon 1.3 for four-phonon scattering, and our own scripts for the sum over the three lowest branches, isotope scattering (by Tamura's formula), relaxations, force constants and T-matrix", "steps": ["The defect's spin and starting structure were taken from a separate search of ours in VASP, among several structures. By that search's energies in r²SCAN, set against HSE06's band edges, this is its stable charge for Fermi levels from 3.67 to 5.3 eV above the valence-band top, in a gap of 5.3 eV.", "It was relaxed in r²SCAN in supercells of 64 and 216 sites, and from r²SCAN's structure in HSE06 and in PBEsol in 64, each at that method's own lattice constants, in a uniform background charge, with its spin held. Since one k-point can distort a defect in the small supercell, r²SCAN relaxed it there with 4 symmetric ones, and the force that one alone then leaves was taken out of the other two methods' relaxations. Its distances and stretching constants are given for the large supercell in r²SCAN, and for the small one in the other two. ", "In each of those, force constants were calculated for the guest and its first neighbours, and for any far-moved or spin-bearing atoms and their neighbours, by moves of ±0.02 Å, with symmetry used for equivalent atoms. HSE06 and PBEsol take the change from the small supercell to the large one from r²SCAN. Further out, to about 7 Å, the change in the force constants comes from the defect's strain and the pure crystal's third-order constants.", "Each phonon's rate of scattering is the T-matrix's, which holds to all orders for one defect in an endless crystal (after Mingo and others, 2010). It's averaged over the defect's orientations, multiplied by the concentration, and added to the phonon's other rates. A rate that is given for a frequency is a weighted mean over the phonons within about 12% of it, each scaled to it as the fourth power (or within about 20% and as the square, for the pure crystal's). So near a sharp resonance it can be far from the rate at that very frequency. Mass and bonds interfere, so their separate parts don't add up to the whole. A resonance here is a frequency at which one scattering channel's phase shift rises through an odd multiple of π/2, where that channel scatters as strongly as it can. It may be sharp or very broad, and is counted only if the shift goes on by at least 0.1π before it falls back. The shifts are found with the crystal's spectrum smoothed over about 0.2% of its highest frequency, so a resonance that needs a sharper feature of that spectrum, such as a flat band's edge, isn't counted. In 200 tests on coarser grids of frequencies and wavevectors, 96% gave the same result within 3%. In the others the lowest resonance moved by up to 60%, or was found on only one grid.", "The pure crystal was relaxed in each method, at 0 K and with no thermal expansion. HSE06's was relaxed in r²SCAN with the hybrid's change in the forces and stress added, as found in a supercell of 64 atoms.", "Its harmonic force constants come from moving each atom by ±0.02 Å, in r²SCAN in a supercell of 216 atoms. HSE06's and PBEsol's are those, plus the method's own difference from r²SCAN in 64 atoms. Each supercell has one k-point, away from Γ, and a cutoff of 420 eV.", "Its third- and fourth-order constants were fitted to the forces in small, randomly shaken supercells, in r²SCAN and in PBEsol. HSE06 has no fit of its own. It takes r²SCAN's, with the third order multiplied by 1.06, the ratio of the two methods' cubic forces in one shaken supercell.", "The conductivity is the lattice's alone, with three-phonon, four-phonon and natural isotope scattering, and is a mean over directions unless one is named. Relaxation times were summed over a mesh of 29,791 wavevectors, except in the three lowest branches, which our own script summed over 6,000 distinct ones that crowd towards Γ. There the three- and four-phonon rates are interpolated, with the three-phonon ones near Γ calculated on meshes two and four times as fine. For longer waves than were calculated, both are taken to fall as the square of the frequency. What the full solution of the Boltzmann equation adds to the relaxation times' result was taken from a mesh of 9,261 wavevectors, and the tunnelling between branches was added."], "known_error": "This method missed our pass mark against measurements at 300 K. For 11 impurities that give few free carriers, r²SCAN's added thermal resistivity is typically off by a factor of 1.6, either way, where the mark was 1.5. The worst three are off by 2.5 to 3, and the conductivity itself typically by 22%. Of 21 pairs of their samples that differ clearly, 15 are in the right order. A twelfth impurity gave no result. It's much worse for dopants that give free carriers. For five in Si, 3C-SiC and GaN, the measured added resistivity is typically four times r²SCAN's, and can be far more, probably because the carriers' own scattering is left out. So these values aren't those of a crystal with that many free carriers. The change in the force constants is cut off beyond the nearest atoms, in every method alike. Against r²SCAN's own forces for a frozen sound wave, on ten dopants, that put the bonds' part of the scattering off by about 10% in the middle of the acoustic band, and by a typical factor of 1.5 (2.7 at worst) at the lowest frequencies tested, either way. Against published calculations of 12 defects, r²SCAN's added resistivity is within 40% for nine. For three shallow dopants it's about two to four times smaller than theirs, which we haven't explained."}, "results": {"r²SCAN": {"mean_conductivity_at_300_K_without_free_carriers_W_per_m_K": {"pure": 2250, "1e17 per cm³": 2230, "1e18 per cm³": 2070, "1e19 per cm³": 1390, "1e20 per cm³": 451, "1e21 per cm³": 113}, "defects_per_cm3_that_lower_it_by": {"a tenth": 1.3e+18, "half": 1.8e+19}, "with_1e20_defects_per_cm3": {"fall_at_300_K_percent": 80, "added_thermal_resistivity_at_300_K_m_K_per_kW": 1.8, "conductivity_at_300_K_with_part_of_the_scattering_W_per_m_K": {"the change of mass alone": 536, "the change of the bonds alone": 590}, "other_conductivities_W_per_m_K": {"at 200 K": {"pure": 4770, "with_defects": 608}, "at 400 K": {"pure": 1540, "with_defects": 420}, "at 600 K": {"pure": 964, "with_defects": 378}, "with boundaries that limit free paths to 20 nm, at 300 K": {"pure": 77.9, "with_defects": 60.6}, "with boundaries that limit free paths to 100 nm, at 300 K": {"pure": 314, "with_defects": 158}, "with boundaries that limit free paths to 1000 nm, at 300 K": {"pure": 1220, "with_defects": 287}}, "below_which_half_of_the_heat_is_carried_by_relaxation_times_at_300_K": {"frequency_THz": {"pure": 14}, "free_path_nm": {"pure": 500}}, "mean_scattering_rates_of_phonons_at_300_K_per_ns": {"4 THz": {"by_the_defects": 17, "by_their_mass_alone": 3.0, "by_their_bonds_alone": 0.82, "in_the_pure_crystal": 4.3}, "6 THz": {"by_the_defects": 220, "by_their_mass_alone": 35, "by_their_bonds_alone": 5.1, "in_the_pure_crystal": 8.7}, "8 THz": {"by_the_defects": 43, "by_their_mass_alone": 520, "by_their_bonds_alone": 26, "in_the_pure_crystal": 13}, "12 THz": {"by_the_defects": 70, "by_their_mass_alone": 150, "by_their_bonds_alone": 320, "in_the_pure_crystal": 19}, "16 THz": {"by_the_defects": 160, "by_their_mass_alone": 66, "by_their_bonds_alone": 170, "in_the_pure_crystal": 21}, "24 THz": {"by_the_defects": 130, "by_their_mass_alone": 76, "by_their_bonds_alone": 120, "in_the_pure_crystal": 40}}}, "lowest_resonance": {"frequency_THz": 5.2}, "the_guest's_neighbours": [{"to": "4 C", "distance_Å": 1.9, "stretching_constant_eV_per_Å2": 29.5}], "C's_neighbours_in_the_pure_crystal": [{"to": "4 C", "distance_Å": 1.54, "stretching_constant_eV_per_Å2": 13.8}], "principal_stiffnesses_against_moving_that_atom_alone_eV_per_Å2": {"Nb": [40.1, 40.1, 40.1], "C in the pure crystal": [46.2, 46.2, 46.2]}}, "HSE06": {"mean_conductivity_at_300_K_without_free_carriers_W_per_m_K": {"pure": 2510, "1e17 per cm³": 2480, "1e18 per cm³": 2300, "1e19 per cm³": 1540, "1e20 per cm³": 491, "1e21 per cm³": 121}, "defects_per_cm3_that_lower_it_by": {"a tenth": 1.2e+18, "half": 1.7e+19}, "with_1e20_defects_per_cm3": {"fall_at_300_K_percent": 80, "added_thermal_resistivity_at_300_K_m_K_per_kW": 1.6, "conductivity_at_300_K_with_part_of_the_scattering_W_per_m_K": {"the change of mass alone": 577, "the change of the bonds alone": 649}, "other_conductivities_W_per_m_K": {"at 200 K": {"pure": 5440, "with_defects": 657}, "at 400 K": {"pure": 1700, "with_defects": 458}, "at 600 K": {"pure": 1060, "with_defects": 415}, "with boundaries that limit free paths to 20 nm, at 300 K": {"pure": 79.3, "with_defects": 62.1}, "with boundaries that limit free paths to 100 nm, at 300 K": {"pure": 323, "with_defects": 164}, "with boundaries that limit free paths to 1000 nm, at 300 K": {"pure": 1300, "with_defects": 307}}, "below_which_half_of_the_heat_is_carried_by_relaxation_times_at_300_K": {"frequency_THz": {"pure": 14}, "free_path_nm": {"pure": 580}}, "mean_scattering_rates_of_phonons_at_300_K_per_ns": {"4 THz": {"by_the_defects": 25, "by_their_mass_alone": 2.8, "by_their_bonds_alone": 0.86, "in_the_pure_crystal": 3.3}, "6 THz": {"by_the_defects": 98, "by_their_mass_alone": 31, "by_their_bonds_alone": 5.6, "in_the_pure_crystal": 6.9}, "8 THz": {"by_the_defects": 36, "by_their_mass_alone": 450, "by_their_bonds_alone": 33, "in_the_pure_crystal": 11}, "12 THz": {"by_the_defects": 67, "by_their_mass_alone": 160, "by_their_bonds_alone": 230, "in_the_pure_crystal": 17}, "16 THz": {"by_the_defects": 160, "by_their_mass_alone": 68, "by_their_bonds_alone": 170, "in_the_pure_crystal": 19}, "24 THz": {"by_the_defects": 130, "by_their_mass_alone": 75, "by_their_bonds_alone": 130, "in_the_pure_crystal": 38}}}, "lowest_resonance": {"frequency_THz": 5.0}, "the_guest's_neighbours": [{"to": "4 C", "distance_Å": 1.88, "stretching_constant_eV_per_Å2": 31.3}], "C's_neighbours_in_the_pure_crystal": [{"to": "4 C", "distance_Å": 1.53, "stretching_constant_eV_per_Å2": 15.6}], "principal_stiffnesses_against_moving_that_atom_alone_eV_per_Å2": {"Nb": [39.7, 39.7, 39.7], "C in the pure crystal": [48.9, 48.9, 48.9]}}, "PBEsol": {"mean_conductivity_at_300_K_without_free_carriers_W_per_m_K": {"pure": 2220, "1e17 per cm³": 2200, "1e18 per cm³": 2050, "1e19 per cm³": 1390, "1e20 per cm³": 453, "1e21 per cm³": 110}, "defects_per_cm3_that_lower_it_by": {"a tenth": 1.4e+18, "half": 1.8e+19}, "with_1e20_defects_per_cm3": {"fall_at_300_K_percent": 80, "added_thermal_resistivity_at_300_K_m_K_per_kW": 1.8, "conductivity_at_300_K_with_part_of_the_scattering_W_per_m_K": {"the change of mass alone": 537, "the change of the bonds alone": 576}, "other_conductivities_W_per_m_K": {"at 200 K": {"pure": 4770, "with_defects": 602}, "at 400 K": {"pure": 1510, "with_defects": 422}, "at 600 K": {"pure": 934, "with_defects": 378}, "with boundaries that limit free paths to 20 nm, at 300 K": {"pure": 79.5, "with_defects": 61.9}, "with boundaries that limit free paths to 100 nm, at 300 K": {"pure": 319, "with_defects": 161}, "with boundaries that limit free paths to 1000 nm, at 300 K": {"pure": 1210, "with_defects": 295}}, "below_which_half_of_the_heat_is_carried_by_relaxation_times_at_300_K": {"frequency_THz": {"pure": 14}, "free_path_nm": {"pure": 490}}, "mean_scattering_rates_of_phonons_at_300_K_per_ns": {"4 THz": {"by_the_defects": 49, "by_their_mass_alone": 3.2, "by_their_bonds_alone": 1.1, "in_the_pure_crystal": 4.1}, "6 THz": {"by_the_defects": 63, "by_their_mass_alone": 39, "by_their_bonds_alone": 7.4, "in_the_pure_crystal": 8.2}, "8 THz": {"by_the_defects": 34, "by_their_mass_alone": 580, "by_their_bonds_alone": 54, "in_the_pure_crystal": 13}, "12 THz": {"by_the_defects": 76, "by_their_mass_alone": 130, "by_their_bonds_alone": 160, "in_the_pure_crystal": 19}, "16 THz": {"by_the_defects": 170, "by_their_mass_alone": 64, "by_their_bonds_alone": 170, "in_the_pure_crystal": 22}, "24 THz": {"by_the_defects": 130, "by_their_mass_alone": 79, "by_their_bonds_alone": 120, "in_the_pure_crystal": 42}}}, "lowest_resonance": {"frequency_THz": 4.7}, "the_guest's_neighbours": [{"to": "4 C", "distance_Å": 1.89, "stretching_constant_eV_per_Å2": 29.9}], "C's_neighbours_in_the_pure_crystal": [{"to": "4 C", "distance_Å": 1.54, "stretching_constant_eV_per_Å2": 14.2}], "principal_stiffnesses_against_moving_that_atom_alone_eV_per_Å2": {"Nb": [37.7, 37.7, 37.7], "C in the pure crystal": [45.1, 45.1, 45.1]}}}, "agreement": "At 300 K, 1e20 of these defects per cm³ lower the mean conductivity by 80% in r²SCAN, 80% in HSE06 and 80% in PBEsol. So the methods agree closely on the added resistivity, whose largest value is 1.08 times the smallest. Beside that of the C that it replaces, the guest's mean stiffness is 13% lower in r²SCAN, 19% lower in HSE06 and 16% lower in PBEsol. In every method the changes of mass and of the bonds scatter about equally. The lowest resonance is at 5.2 THz in r²SCAN, 5.0 THz in HSE06 and 4.7 THz in PBEsol.", "structure": {"host": {"cell_in_Å": {"r²SCAN": {"a": 3.561}, "HSE06": {"a": 3.543}, "PBEsol": {"a": 3.555}}, "sites_in_r²SCAN": [["C", "8a", 0.125, 0.125, 0.125]], "origin_choice": 2, "starting_structure": "a measured one from the Crystallography Open Database"}, "the_guest's_place_in_r²SCAN_as_fractions_of_the_cell": [0.124, 0.126, 0.126], "nearby_atoms_in_r²SCAN_in_Å_from_the_guest_with_x_along_a_and_y_in_the_plane_of_a_and_b": [["Nb", 0.0, 0.0, 0.0], ["C", -1.09, 1.09, 1.09], ["C", 1.1, -1.1, 1.09], ["C", 1.1, 1.09, -1.1], ["C", -1.09, -1.1, -1.1], ["C", -0.03, 1.83, 1.83], ["C", -0.03, -1.83, -1.83], ["C", -1.83, -1.83, -0.03], ["C", -1.83, 0.03, 1.83], ["C", 1.83, 1.83, -0.03], ["C", 1.83, 0.03, -1.83], ["C", 0.03, 1.83, -1.83], ["C", -1.83, -0.03, -1.83], ["C", -1.83, 1.83, 0.03], ["C", 0.03, -1.83, 1.83], ["C", 1.83, -1.83, 0.03], ["C", 1.83, -0.03, 1.83]]}, "notes": {"on all the methods": ["These values are for this defect alone, spread at random, with no clusters or precipitates. The higher concentrations may be far more than the crystal can dissolve.", "A charged defect comes with free carriers or with other defects that balance its charge, and their own scattering is left out, as is any heat that carriers conduct. For a shallow dopant, the free carriers can scatter more than the dopant does.", "Scattering by the defect's spin, or by its hopping between equivalent distortions, is left out.", "Spin–orbit coupling is left out.", "In r²SCAN, the added resistivity at 1e20 per cm³ changes by 1.2% without the finest mesh of wavevectors, by relaxation times.", "In the small supercell, one k-point leaves a force of up to 0.27 eV/Å in r²SCAN on the structure that was relaxed with several. So the defect feels its periodic images strongly there, and the other methods' differences from r²SCAN are less sure.", "The pure crystal's own force constants and scattering rates were calculated once beforehand, in 65 core-hours, which the runs below leave out.", "VASP prints its BRMIX warning once in a charged cell's first, rough run, since that starts from neutral atoms' density. That one is harmless."]}, "run_times": ["r²SCAN relaxation in VASP, 2 runs (64 to 216 atoms): 286 to 591 s each on 32 vCPUs (AMD EPYC).", "r²SCAN relaxation in VASP (64 atoms): 56 s on 16 vCPUs (AMD EPYC).", "r²SCAN force constants in VASP (64 atoms): 637 s on 16 vCPUs (AMD EPYC).", "the change in the force constants, and the supercell's stability, 4 runs: 1 to 2 s each on 4 vCPUs (AMD EPYC).", "r²SCAN force constants in VASP, 3 runs (216 atoms): 732 to 1,205 s each on 32 vCPUs (AMD EPYC, Intel Xeon).", "the change in the force constants, matched between the supercells, 3 runs: 1 to 2 s each on 4 vCPUs (Intel Xeon).", "the T-matrix, and the Boltzmann equation in phono3py, 3 runs: 354 to 465 s each on 16 vCPUs (AMD EPYC).", "the scattering's phase shifts, for any resonances, 3 runs: 91 to 116 s each on 16 vCPUs (AMD EPYC).", "HSE06 relaxation in VASP (64 atoms): 385 s on 16 vCPUs (Intel Xeon).", "HSE06 single point, with the orbitals' phases, in VASP (64 atoms): 421 s on 16 vCPUs (AMD EPYC).", "HSE06 force constants in VASP (64 atoms): 967 s on 16 vCPUs (Intel Xeon).", "PBEsol relaxation in VASP (64 atoms): 58 s on 16 vCPUs (AMD EPYC).", "PBEsol force constants in VASP (64 atoms): 204 s on 16 vCPUs (AMD EPYC)."]}